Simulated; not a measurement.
{"formula": "Ca2GaRhO6", "space_group": "P2_1/c", "property": "electric field gradients and quadrupole couplings", "method": {"name": "r²SCAN", "program": "dft", "known_error": "In our tests on 74 crystals, none a known magnet or with a U, 83 quadrupole couplings lay typically 10% from the measured ones, but small ones can be far off, and in four salts with nearly degenerate d orbitals Fe's Mössbauer splittings were mostly 1.6 to 3 times too large."}, "notes": ["The gradients are for atoms at rest. Vzz is the tensor's principal value of largest size. A coupling is the size of eQVzz/h, for the isotope's tabulated quadrupole moment Q (Stone, IAEA, INDC(NDS)-0833, 2021). A site's number counts its element's sites in the structure's order.", "The gradients are those of the magnetic state, whose order, uneven filling of the orbitals or slight distortion can give a site a gradient or an asymmetry that the structure's symmetry forbids. Where it makes a site's atoms differ, the largest is given. An NQR line leaves out the hyperfine field of that order, which would split it.", "The remaining notes are on the crystal's structure and ground state.", "Without a U, r²SCAN can turn an insulating oxide or halide with moments into a metal.", "r²SCAN can give a metal moments that are too large, or that the real one lacks, and can choose the wrong order."], "caution": "Some of these results are doubtful; see the notes after them.", "structure": {"cell": {"a": 5.338, "b": 5.472, "c": 9.277, "beta": 125.03}, "sites": [["Ca", "4e", 0.2607, 0.0526, 0.749], ["Ga", "2a", 0, 0, 0], ["Rh", "2d", 0.5, 0, 0.5], ["O", "4e", 0.1625, 0.0233, 0.2495], ["O", "4e", 0.249, 0.7032, 0.0436], ["O", "4e", 0.3443, 0.2055, 0.0467]], "relaxed_in": "r²SCAN", "starting_structure": "a calculated one from the Alexandria database"}, "values": {"sites": {"Ca": {"Vzz_1e21_V_per_m2": -2.25, "asymmetry": 0.28, "isotope": "43Ca", "quadrupole_coupling_size_MHz": 2.22, "highest_NQR_line_MHz": 0.471}, "Ga": {"Vzz_1e21_V_per_m2": -1.49, "asymmetry": 0.93, "Vzz_axis": "at 12° to its shortest bond (to O)", "isotope": "69Ga", "quadrupole_coupling_size_MHz": 6.17, "highest_NQR_line_MHz": 3.5}, "Rh": {"Vzz_1e21_V_per_m2": 6.07, "asymmetry": 0.62}, "O1": {"Vzz_1e21_V_per_m2": 10.6, "asymmetry": 0.05, "isotope": "17O", "quadrupole_coupling_size_MHz": 6.54, "highest_NQR_line_MHz": 1.96}, "O2": {"Vzz_1e21_V_per_m2": 9.8, "asymmetry": 0.11, "isotope": "17O", "quadrupole_coupling_size_MHz": 6.06, "highest_NQR_line_MHz": 1.81}, "O3": {"Vzz_1e21_V_per_m2": 10.4, "asymmetry": 0.2, "isotope": "17O", "quadrupole_coupling_size_MHz": 6.41, "highest_NQR_line_MHz": 1.91}}}, "ground_state": {"method": "r²SCAN", "program": "dft", "energy_above_hull_meV_per_atom": 37, "magnetic_order": "ferromagnetic", "kind_of_order_is_decided_in_this_method": false}, "notes_on_the_results": {"notes": ["By Löwdin's projections, Ga's p orbital along the axis of Vzz holds 0.46 electrons, and the two across it 0.46 each on average. These counts move charge from anions to cations, so they compare only between sites with like neighbours, and to about 0.03 electron. In our tests an imbalance of under 0.2 electron followed the gradient poorly.", "At Ca, Rh, O1, O2 and O3, a coarser mesh of k-points may change the gradient by up to a quarter, or by 0.04 × 10²¹ V/m² where it is small.", "Where the asymmetry is near 1, Vzz's sign and axis say little.", "The remaining notes are on the crystal's structure and ground state.", "The magnetic order is undecided, since the lowest states are too close to rank with confidence.", "The ground state leaves out spin–orbit coupling, which is strong on Rh, and can change or remove the moments, and with them the order and any gap."]}, "run_times": {"this_property": ["r²SCAN single point with electric field gradients, 2 runs (20 atoms, spin-polarised): 50 s (392 k-points) and 99 s (840 k-points) on 16 vCPUs (AMD EPYC).", "r²SCAN single point (20 atoms, 392 k-points, spin-polarised): 62 s on 16 vCPUs (AMD EPYC).", "Together these used 56 vCPU-minutes."]}}